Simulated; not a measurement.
{"formula": "MoO3", "space_group": "Pna2_1", "property": "infrared spectrum", "method": {"name": "r²SCAN, from the harmonic vibrations at Γ and the Born charges", "program": "dft", "known_error": "In our tests of r²SCAN on 200 measured infrared and Raman lines of 41 crystals, half of the frequencies were within 1.6% and nine in ten within 7%, soft ones worst, but no intensity was compared with a measurement."}, "notes": ["By symmetry, the optical modes are 12A2, seen in Raman spectra alone; and 11A1 + 11B1 + 11B2, seen in both Raman and infrared spectra.", "Only a few kinds of bond are examined in naming a mode's motion, so it may also stretch others.", "The lines are at their harmonic, transverse frequencies. Stability away from Γ wasn't calculated. Intensities are areas, averaged over directions and for a mole of the formula as it's written. A relative one has the largest as 100, and is null where symmetry forbids the line. Brackets give the direction of the field that is absorbed. Only the main shares of the kinetic energy are given.", "The remaining notes are on the crystal's structure and ground state.", "The gap in r²SCAN is typically 20 to 30% too narrow, by our tests."], "caution": "Some of these results are doubtful; see the notes after them.", "structure": {"cell": {"a": 5.587, "b": 5.423, "c": 7.164}, "sites": [["Mo", "4a", 0.0834, 0.006, 0], ["O", "4a", 0.0083, 0.9309, 0.2479], ["O", "4a", 0.1987, 0.2867, 0.4594], ["O", "4a", 0.2512, 0.7711, 0.5362]], "relaxed_in": "r²SCAN", "starting_structure": "a calculated one from the Alexandria database"}, "values": {"infrared_active_lines": 33, "strongest_line_cm-1": 544, "its_intensity_km_per_mol": 2163, "total_intensity_km_per_mol": 8481, "highest_polar_longitudinal_frequency_cm-1": 1029, "lines": [{"frequency_cm-1": 59, "symmetry": "A1 (∥ c)", "relative_intensity": 0, "raman_active": true, "kinetic_energy": "O 88%"}, {"frequency_cm-1": 70, "symmetry": "A2", "relative_intensity": null, "raman_active": true, "kinetic_energy": "Mo 66%, O 34%"}, {"frequency_cm-1": 77, "symmetry": "B1 (∥ a)", "relative_intensity": 0, "raman_active": true, "kinetic_energy": "O 93%"}, {"frequency_cm-1": 90, "symmetry": "A2", "relative_intensity": null, "raman_active": true, "kinetic_energy": "O 63%, Mo 37%"}, {"frequency_cm-1": 105, "symmetry": "A2", "relative_intensity": null, "raman_active": true, "kinetic_energy": "Mo 61%, O 39%"}, {"frequency_cm-1": 130, "symmetry": "A1 (∥ c)", "relative_intensity": 12, "raman_active": true, "kinetic_energy": "Mo 63%, O 37%"}, {"frequency_cm-1": 141, "symmetry": "A1 (∥ c)", "relative_intensity": 83, "raman_active": true, "kinetic_energy": "O 66%, Mo 34%"}, {"frequency_cm-1": 178, "symmetry": "A1 (∥ c)", "relative_intensity": 6, "raman_active": true, "kinetic_energy": "O 81%, Mo 19%"}, {"frequency_cm-1": 181, "symmetry": "B1 (∥ a)", "relative_intensity": 0, "raman_active": true, "kinetic_energy": "Mo 65%, O 35%"}, {"frequency_cm-1": 205, "symmetry": "B2 (∥ b)", "relative_intensity": 0, "raman_active": true, "kinetic_energy": "O 51%, Mo 49%"}, {"frequency_cm-1": 217, "symmetry": "A1 (∥ c)", "relative_intensity": 21, "raman_active": true, "kinetic_energy": "Mo 53%, O 47%"}, {"frequency_cm-1": 234, "symmetry": "B2 (∥ b)", "relative_intensity": 0, "raman_active": true, "kinetic_energy": "O 74%, Mo 26%"}, {"frequency_cm-1": 246, "symmetry": "B1 (∥ a)", "relative_intensity": 0, "raman_active": true, "kinetic_energy": "O 62%, Mo 38%"}, {"frequency_cm-1": 265, "symmetry": "A2", "relative_intensity": null, "raman_active": true, "kinetic_energy": "O 76%, Mo 24%"}, {"frequency_cm-1": 268, "symmetry": "B1 (∥ a)", "relative_intensity": 2, "raman_active": true, "kinetic_energy": "O 96%"}, {"frequency_cm-1": 274, "symmetry": "A2", "relative_intensity": null, "raman_active": true, "kinetic_energy": "O 81%, Mo 19%"}, {"frequency_cm-1": 279, "symmetry": "B2 (∥ b)", "relative_intensity": 2, "raman_active": true, "kinetic_energy": "O 83%, Mo 17%"}, {"frequency_cm-1": 283, "symmetry": "B2 (∥ b)", "relative_intensity": 3, "raman_active": true, "kinetic_energy": "O 86%"}, {"frequency_cm-1": 298, "symmetry": "A2", "relative_intensity": null, "raman_active": true, "kinetic_energy": "O 57%, Mo 43%"}, {"frequency_cm-1": 307, "symmetry": "A1 (∥ c)", "relative_intensity": 4, "raman_active": true, "kinetic_energy": "O 97%"}, {"frequency_cm-1": 311, "symmetry": "B2 (∥ b)", "relative_intensity": 0, "raman_active": true, "kinetic_energy": "O 96%"}, {"frequency_cm-1": 319, "symmetry": "B1 (∥ a)", "relative_intensity": 0, "raman_active": true, "kinetic_energy": "O 100%"}, {"frequency_cm-1": 344, "symmetry": "B1 (∥ a)", "relative_intensity": 0, "raman_active": true, "kinetic_energy": "O 95%"}, {"frequency_cm-1": 349, "symmetry": "A1 (∥ c)", "relative_intensity": 0, "raman_active": true, "kinetic_energy": "O 79%, Mo 21%"}, {"frequency_cm-1": 354, "symmetry": "B2 (∥ b)", "relative_intensity": 3, "raman_active": true, "kinetic_energy": "O 78%, Mo 22%"}, {"frequency_cm-1": 355, "symmetry": "B1 (∥ a)", "relative_intensity": 9, "raman_active": true, "kinetic_energy": "O 79%, Mo 21%"}, {"frequency_cm-1": 359, "symmetry": "A2", "relative_intensity": null, "raman_active": true, "kinetic_energy": "O 82%, Mo 18%"}, {"frequency_cm-1": 398, "symmetry": "B2 (∥ b)", "relative_intensity": 0, "raman_active": true, "kinetic_energy": "O 92%"}, {"frequency_cm-1": 409, "symmetry": "A2", "relative_intensity": null, "raman_active": true, "kinetic_energy": "O 90%"}, {"frequency_cm-1": 418, "symmetry": "A2", "relative_intensity": null, "raman_active": true, "kinetic_energy": "O 98%"}, {"frequency_cm-1": 424, "symmetry": "A1 (∥ c)", "relative_intensity": 0, "raman_active": true, "kinetic_energy": "O 100%"}, {"frequency_cm-1": 447, "symmetry": "B2 (∥ b)", "relative_intensity": 5, "raman_active": true, "kinetic_energy": "Mo 63%, O 37%"}, {"frequency_cm-1": 491, "symmetry": "B1 (∥ a)", "relative_intensity": 0, "raman_active": true, "kinetic_energy": "Mo 65%, O 35%"}, {"frequency_cm-1": 499, "symmetry": "A2", "relative_intensity": null, "raman_active": true, "kinetic_energy": "O 99%", "motion": "stretches Mo–O"}, {"frequency_cm-1": 544, "symmetry": "A1 (∥ c)", "relative_intensity": 100, "raman_active": true, "kinetic_energy": "O 100%", "motion": "stretches Mo–O"}, {"frequency_cm-1": 757, "symmetry": "B2 (∥ b)", "relative_intensity": 4, "raman_active": true, "kinetic_energy": "O 85%, Mo 15%", "motion": "stretches Mo–O"}, {"frequency_cm-1": 769, "symmetry": "A2", "relative_intensity": null, "raman_active": true, "kinetic_energy": "O 88%", "motion": "stretches Mo–O"}, {"frequency_cm-1": 770, "symmetry": "B2 (∥ b)", "relative_intensity": 84, "raman_active": true, "kinetic_energy": "O 88%", "motion": "stretches Mo–O"}, {"frequency_cm-1": 840, "symmetry": "B1 (∥ a)", "relative_intensity": 52, "raman_active": true, "kinetic_energy": "O 91%", "motion": "stretches Mo–O"}, {"frequency_cm-1": 859, "symmetry": "A1 (∥ c)", "relative_intensity": 0, "raman_active": true, "kinetic_energy": "O 91%", "motion": "stretches Mo–O"}, {"frequency_cm-1": 904, "symmetry": "A1 (∥ c)", "relative_intensity": 0, "raman_active": true, "kinetic_energy": "O 81%, Mo 19%", "motion": "stretches Mo–O"}, {"frequency_cm-1": 912, "symmetry": "B1 (∥ a)", "relative_intensity": 0, "raman_active": true, "kinetic_energy": "O 80%, Mo 20%", "motion": "stretches Mo–O"}, {"frequency_cm-1": 940, "symmetry": "B1 (∥ a)", "relative_intensity": 0, "raman_active": true, "kinetic_energy": "O 100%", "motion": "stretches Mo–O"}, {"frequency_cm-1": 1015, "symmetry": "A2", "relative_intensity": null, "raman_active": true, "kinetic_energy": "O 93%", "motion": "stretches Mo–O"}, {"frequency_cm-1": 1029, "symmetry": "B2 (∥ b)", "relative_intensity": 0, "raman_active": true, "kinetic_energy": "O 97%", "motion": "stretches Mo–O"}]}, "ground_state": {"method": "r²SCAN", "program": "dft", "energy_above_hull_meV_per_atom": 0, "magnetic_order": "none"}, "notes_on_the_results": {"notes": ["The second strongest line, at 770 cm⁻¹, is 84% as strong as the strongest, so a small error could make them change places.", "The Born charges, as means over directions and each element's atoms, are 7.50 for Mo and −2.50 for O. A line's dipole needn't follow from the mean Born charges, since their principal values run from 5.59 to 9.94 for Mo and from −7.88 to −0.70 for O."]}, "run_times": {"this_property": ["r²SCAN DFPT Γ-point phonons, permittivity and Born charges with their ground state (16 atoms, 72 k-points, further k-points of its own for the field's response): 51 s on 16 vCPUs (AMD EPYC).", "r²SCAN DFPT Γ-point phonons with their ground state (16 atoms, 280 k-points): 91 s on 16 vCPUs (AMD EPYC).", "Together these used 38 vCPU-minutes."]}}